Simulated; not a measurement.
{"formula": "Fe2Al3Si", "space_group": "Fd-3m", "property": "relaxed structure and formation energy", "method": {"name": "r²SCAN", "program": "dft", "known_error": "On magnetic metals in our tests, it missed measured formation enthalpies by 0.08 eV per atom and volumes by 2% on average."}, "notes": ["A learned potential took the relaxation's first steps, and DFT finished it. No distortion of lower symmetry was looked for, except any that an order of spins or orbitals brings, so the crystal may be unstable against one.", "The hull is built from a list of measured and predicted phases of these elements, in the same method. Most of those were relaxed by a learned potential and then loosely by DFT, which in a few left the potential's cell as it was.", "In our tests the cohesive energies of 22 transition metals missed by 0.4 eV per atom on average, and a compound carries its elements' errors in proportion.", "The states at the Fermi level are averaged over about 0.1 eV.", "The formation energy is relative to ferromagnetic bcc Fe, fcc Al and diamond Si.", "Our list of phases has no other structure of this formula, so none was compared.", "r²SCAN puts the magnetic metals Cr, Fe and Co too low in energy beside many of their compounds, so one that has been made can seem unstable, most of all where that element is among its competing phases. In our tests, the formation energies of CoSb, Co₂P, Zr₂Co, HfCo₂, FeGe, FeSi and Cr₃Si lay about 0.1 to 0.2 eV per atom above measured ones, but those of Pt's alloys with Cr or Fe (CrPt₃, FePt, FePt₃ and Fe₃Pt) lay about as far below.", "r²SCAN can give a metal moments that are too large, or that the real one lacks, and can choose the wrong order."], "structure": {"origin_choice": 2, "cell": {"a": 10.727}, "sites": [["Fe", "32e", 0.2148, 0.2148, 0.2148], ["Al", "48f", 0.4232, 0.125, 0.125], ["Si", "16c", 0, 0, 0]], "relaxed_in": "r²SCAN", "before_relaxation": {"source": "a calculated one from the Materials Project", "space_group": "Fd-3m", "origin_choice": 2, "cell": {"a": 10.746}, "sites": [["Fe", "32e", 0.2149, 0.2149, 0.2149], ["Al", "48f", 0.4252, 0.125, 0.125], ["Si", "16c", 0, 0, 0]]}}, "values": {"formation_energy_eV_per_atom": -0.256, "energy_above_hull_meV_per_atom": 8, "cohesive_energy_eV_per_atom": 4.38, "band_gap_eV": 0.0, "states_at_fermi_level_per_eV_per_atom": 0.32, "unenhanced_sommerfeld_coefficient_mJ_per_K2_per_mol_of_atoms": 0.75, "density_g_per_cm3": 4.75, "volume_Å3_per_atom": 12.86, "magnetic_order": "antiferromagnetic", "kind_of_order_is_decided_in_this_method": true, "net_moment_μB_per_formula_unit": 0.0, "dimensions_of_bonding": 3, "is_polar": false, "nearest_neighbours_Å": {"Fe–Si": 2.36, "Fe–Al": 2.47}, "neighbours": {"Fe": "3 Si at 2.36 Å, 6 Al (3 at 2.47 and 3 at 2.62 Å) and 3 Fe at 2.72 Å [icosahedron]", "Al": "4 Fe (2 at 2.47 and 2 at 2.62 Å), 2 Si at 2.65 Å and 8 Al (4 at 2.78 and 4 at 3.06 Å)", "Si": "6 Fe at 2.36 Å and 6 Al at 2.65 Å [icosahedron]"}, "shortest_distances_of_other_pairs_Å": {"Si–Si": 3.79}, "lowest_mixture_of_other_formulas": [{"formula": "FeAl2", "space_group": "I4/mmm", "share_of_atoms": 0.423, "formation_energy_eV_per_atom": -0.251, "structure_is_by_analogy": true}, {"formula": "Fe3Al2Si3", "space_group": "P-1", "share_of_atoms": 0.41, "formation_energy_eV_per_atom": -0.291, "structure_is_from": "the Materials Project"}, {"formula": "Fe3Al9Si", "space_group": "P6_3/mmc", "share_of_atoms": 0.167, "formation_energy_eV_per_atom": -0.227, "structure_is_by_analogy": true}], "energy_above_that_mixture_meV_per_atom": 8}, "notes_on_the_results": {"notes": ["The relaxed crystal is itself among the listed phases, one from the Materials Project, and the Materials Project or the COD lists a sample in its space group."]}, "run_times": {"relaxation_and_ground_state": ["r²SCAN single point, 11 runs (24 atoms): from 18 s (6×6×6 k-mesh, light settings) to 7.5 min (6×6×6 k-mesh, spin-polarised, light settings) on 4 vCPUs, summing to 20 min.", "r²SCAN single point, 14 runs (spin-polarised): from 20 s to 3.0 min (both of those: 48 atoms, 108 k-points, light settings) on 16 vCPUs, summing to 17 min.", "r²SCAN single point, 6 runs (spin-polarised, light settings): from 8 s (48 atoms, 108 k-points) to 70 s (24 atoms, 6×6×6 k-mesh) on one H100 GPU, summing to 4.7 min.", "r²SCAN relaxation, with its SCF unconverged, 4 runs (24 atoms, 5×5×5 k-mesh, spin-polarised): from 90 s (2 steps) to 2.7 min (3 steps) on 16 vCPUs, summing to 8.4 min.", "r²SCAN relaxation, 6 runs (24 atoms, spin-polarised): from 71 s (5×5×5 k-mesh, 3 steps) to 11 min (5×5×5 k-mesh, 10 steps) on 16 vCPUs, summing to 38 min.", "r²SCAN relaxation (24 atoms, 5×5×5 k-mesh, spin-polarised, 5 steps): 11 s on one H100 GPU.", "r²SCAN single point, with its SCF unconverged (24 atoms, 6×6×6 k-mesh, spin-polarised, light settings): 9.6 min on 4 vCPUs (Intel Xeon 6975P-C).", "r²SCAN single point with band energies (24 atoms, 7×7×7 k-mesh, bands at 47 k-points, spin-polarised): 74 s on 16 vCPUs (AMD EPYC).", "Together these used 19 vCPU-hours and 4.9 min of an H100."]}}